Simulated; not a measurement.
{"what": "The passage of one NO molecule from the gas through monolayer 1H-MoS₂ with a vacancy of one Mo and all its six S neighbours.", "series": ["Gases through monolayer 1H-MoS₂ with a vacancy of one Mo and all its six S neighbours (the gas changes)", "NO through openings in monolayer 1H-MoS₂ (the opening changes)", "NO through sheets with a vacancy of one metal and all its six chalcogen neighbours (the sheet changes)"], "method": "Plane-wave PAW DFT in VASP 6.6.1, with Gaussian smearing of 0.01 eV, and a correction of the energy for the cell's dipole. Structures, and every value that names no other method, are from r²SCAN+rVV10 on Γ alone, at its own lattice constant. Structures, paths and vibrations are on quicker settings (450 eV, coarser grids and softer datasets), and the values under energies are single points at 500 eV. At each minimum and top the next lower total moment was tried too. So was the next higher, if the free guest and the empty sheet have that much, if moments were opposed, or if the gap for turning a spin was under 1.2 eV. Where a low-lying state had two or more unpaired electrons on separate atoms, one start with those opposed was tried as well. The values of HSE06+D3(BJ), rev-vdW-DF2, RPBE+D3(0) are single points at those structures, from r²SCAN+rVV10's lowest spin state and any of another total within 0.4 eV, and not their own minima or saddles. D3 is added by the library dftd3, with no three-body term. Each value under energies includes the change that r²SCAN+rVV10 gave on a shifted 2×2 k-mesh. The periodic cell is neutral, with one guest, and the sheet free-standing, with no substrate or field. Spin is collinear, with no spin–orbit coupling. Energies are static, with no zero-point or thermal terms, except where they say so.", "search": "The learned potential PET-MAD-S 1.6 proposed the structures. It relaxed the gas from 36 random places and turns within the sheet, each at a fixed height and within 3.4 Å of the defect's middle, and from ten above it. From 6 of the lowest of those in which the gas and the sheet stayed whole, it pulled the gas out to both sides, which gave no whole way through. For its well, r²SCAN+rVV10 also relaxed the gas from just over that middle, in two turns. Minima were relaxed in r²SCAN+rVV10 with every atom free and the cell fixed. No way was tried on which the gas comes out in pieces or changes atoms with the sheet, and reactions weren't searched for, so a lower route or minimum may exist.", "lab_check": "This kind missed four of its five marks against measurements, in r²SCAN+rVV10, one of them only for want of two rates. The barriers out of bilayer silica's cage for Ar, Kr and Xe are 1% under, 11% over and 22% over those that we infer from release temperatures on Ru (Zhong et al., Adv. Funct. Mater. 29, 1806583), so their rise from Ar to Xe is 57% too steep. Ten wells on graphene are 19% deeper in all than values scaled from graphite's, and neon's twice as deep. Three wells' heights are within 4%. Of twelve measured limits on rates through perfect sheets, ten are met, and for two we have no rate. We found no measured barrier for a known vacancy, boundary or hole, so those are unchecked.", "known_errors": "The search can miss a lower path or minimum. Eight random cases were searched again, harder and from another seed: seven gave the same within 2 meV, and one a top 16% higher. In cells 1.8 times as large, three cases on graphene and h-BN had tops and wells within 7%. The other functionals are at the main one's lattice constant, so part of their spread is strain. In graphene and h-BN, RPBE gains about 0.8 eV for each Å by which the sheet's bonds lengthen in all, which can be most of a low barrier, and rev-vdW-DF2 a third of that. On the chalcogenides that turns the relaxations' noise into up to 0.01 eV, or all of helium's well. ", "definitions": "Energies count from the free, relaxed gas and the empty sheet, unless they say otherwise. The path runs from above the sheet to below it. A height is that of the gas's centre of mass over the sheet's middle plane, as that lies about the opening. A well is a minimum in which the gas is whole, and none of its atoms lies within 1.2 times their covalent radii's sum of one of the sheet's. A minimum that fails that test counts as bonded, but for a noble gas's. The energy that is simply called the well's is that of the lowest before the path's first hump, or where the faces are alike, of any deeper one after its last, whose mirror image would come first. One within the opening is any between the first and last humps, and can lie outside the sheet. The contacts are the shortest, and the tightest for the atoms' covalent radii, and needn't be whole shells. An element's widening is the mean move, away from the gas and within the sheet's plane, of its atom that is nearest to the gas and any up to 0.3 Å further. A tilt is the angle of the line from its N to its O from the upward normal.", "doubts": ["Some of these results are doubtful; see the notes after them."], "empty_sheet": {"cell": "Mo26S48", "lattice_constant_A": 3.176, "faces_are_alike": true, "widest_straight_channel_radius_to_the_nuclei_A": 3.09, "cell_moment_muB": {"r²SCAN+rVV10": 6.0, "HSE06+D3(BJ)": 6.0, "rev-vdW-DF2": 6.0, "RPBE+D3(0)": 6.0}, "largest_opposed_moments_in_the_atoms'_spheres_muB": {"HSE06+D3(BJ)": [1.12, -0.21]}, "gap_between_the_cells_levels_at_Γ_eV": {"r²SCAN+rVV10": 0.27, "HSE06+D3(BJ)": 0.69}, "about": "It was relaxed from the lowest form that an earlier search, in our DFT code, had found from starts near the plain cut. One whose atoms have hopped to other sites could be lower.", "largest_move_as_the_opening_relaxed_A": 0.31}, "free_gas": {"bonds_A": ["N–O 1.159"], "moment_muB": {"r²SCAN+rVV10": 1.0, "HSE06+D3(BJ)": 1.0, "rev-vdW-DF2": 1.0, "RPBE+D3(0)": 1.0}}, "outcome": "There is no barrier to give, as the learned potential found no way on which the gas came through whole and left the sheet's atoms in their places. DFT didn't test that. The search met a minimum in which the gas has broken, 8.12 eV under the free gas in r²SCAN+rVV10, which includes any change in the sheet's own form. The barrier to that wasn't calculated.", "energies": {"well_over_the_free_gas_eV": {"r²SCAN+rVV10": -0.152, "HSE06+D3(BJ)": -0.159, "rev-vdW-DF2": -0.192, "RPBE+D3(0)": -0.174}, "bonded_minimum_over_the_free_gas_eV": {"r²SCAN+rVV10": -8.12, "HSE06+D3(BJ)": -8.17, "rev-vdW-DF2": -8.12, "RPBE+D3(0)": -7.5}}, "agreement": {"well_over_the_free_gas": "The 4 functionals span 0.040 eV (26% of r²SCAN+rVV10's value), and agree on the sign."}, "well": {"height_A": 3.3, "from_the_axis_A": 0.13, "tilt_degrees": 160, "own_bonds_A": ["N–O 1.156"], "closest_contacts_A": ["O to S 3.54", "O to S 3.62", "O to S 3.63", "O to Mo 4.14", "O to Mo 4.15", "O to Mo 4.16"], "bader_charge_e": 0.0, "largest_move_of_a_sheet_atom_A": 0.01, "cell_moment_muB": {"r²SCAN+rVV10": 6.93, "HSE06+D3(BJ)": 7.0, "rev-vdW-DF2": 5.0, "RPBE+D3(0)": 6.72}, "largest_opposed_moments_in_the_atoms'_spheres_muB": {"HSE06+D3(BJ)": [1.11, -0.22]}, "gap_between_the_cells_levels_at_Γ_eV": {"r²SCAN+rVV10": 0.02, "HSE06+D3(BJ)": 0.68}}, "bonded_minimum": {"height_A": -0.21, "from_the_axis_A": 0.87, "tilt_degrees": 99, "own_bonds_A": ["N–O 2.921"], "closest_contacts_A": ["N to Mo 1.83", "N to Mo 1.87", "O to Mo 1.91", "O to Mo 1.93"], "bader_charge_e": -2.1, "largest_move_of_a_sheet_atom_A": 0.25, "cell_moment_muB": {"r²SCAN+rVV10": 1.0, "HSE06+D3(BJ)": 1.0, "rev-vdW-DF2": 1.0, "RPBE+D3(0)": 1.0}, "largest_opposed_moments_in_the_atoms'_spheres_muB": {"r²SCAN+rVV10": [0.43, -0.15], "HSE06+D3(BJ)": [0.95, -0.5]}, "gap_between_the_cells_levels_at_Γ_eV": {"r²SCAN+rVV10": 0.37, "HSE06+D3(BJ)": 0.95}}, "structures": {"about": "Cartesian positions in Å, from r²SCAN+rVV10, of the guest and then of 24 of the sheet's atoms about its way.", "cell": [[14.29, 8.25, 0.0], [-14.29, 8.25, 0.0], [0.0, 0.0, 17.0]], "empty": ["Mo 3.09 -0.19 0.00", "S 4.69 -0.92 1.57", "S 4.69 -0.92 -1.57", "S -2.93 1.67 1.52", "S -2.93 1.67 -1.52", "Mo -1.40 2.75 0.00", "S -1.55 4.52 1.56", "S -1.55 4.52 -1.56", "Mo 1.40 2.75 0.00", "S 2.93 1.67 1.52", "S 2.93 1.67 -1.52", "S 1.55 4.52 1.56", "S 1.55 4.52 -1.56", "Mo -1.74 -2.59 0.00", "S 0.00 -3.36 1.51", "S 0.00 -3.36 -1.51", "Mo 1.74 -2.59 0.00", "S 3.16 -3.60 1.58", "S 3.16 -3.60 -1.58", "S -3.16 -3.60 1.58", "S -3.16 -3.60 -1.58", "S -4.69 -0.92 1.57", "S -4.69 -0.92 -1.57", "Mo -3.09 -0.19 0.00"], "well": ["N -0.12 0.32 3.87", "O 0.00 -0.06 2.79", "Mo 3.09 -0.20 0.00", "S 4.69 -0.92 1.57", "S 4.69 -0.92 -1.57", "S -2.92 1.67 1.52", "S -2.93 1.67 -1.52", "Mo -1.40 2.76 0.00", "S -1.55 4.52 1.56", "S -1.55 4.53 -1.57", "Mo 1.40 2.76 0.00", "S 2.92 1.67 1.52", "S 2.93 1.67 -1.52", "S 1.55 4.52 1.56", "S 1.55 4.53 -1.57", "Mo -1.73 -2.59 0.00", "S 0.00 -3.36 1.51", "S 0.00 -3.36 -1.51", "Mo 1.73 -2.59 0.00", "S 3.15 -3.60 1.58", "S 3.16 -3.60 -1.57", "S -3.15 -3.60 1.58", "S -3.16 -3.60 -1.57", "S -4.68 -0.92 1.57", "S -4.69 -0.92 -1.57", "Mo -3.09 -0.20 0.00"], "bonded_minimum": ["N 0.00 1.74 0.04", "O -1.44 -0.76 -0.44", "Mo 3.12 -0.19 -0.01", "S 4.69 -0.92 1.57", "S 4.70 -0.92 -1.58", "S -3.14 1.76 1.58", "S -3.14 1.78 -1.59", "Mo -1.63 2.66 -0.02", "S -1.59 4.49 1.54", "S -1.58 4.51 -1.55", "Mo 1.55 2.72 0.00", "S 3.07 1.69 1.54", "S 3.07 1.69 -1.55", "S 1.60 4.51 1.57", "S 1.59 4.51 -1.57", "Mo -1.57 -2.62 -0.02", "S 0.05 -3.44 1.52", "S 0.07 -3.47 -1.53", "Mo 1.72 -2.62 -0.02", "S 3.15 -3.61 1.56", "S 3.17 -3.63 -1.57", "S -3.10 -3.61 1.54", "S -3.08 -3.62 -1.55", "S -4.73 -0.90 1.56", "S -4.73 -0.88 -1.56", "Mo -3.16 -0.01 -0.01"]}, "notes_on_the_results": {"doubts": ["2 of the proposed minima didn't relax in DFT, and could be lower."]}, "run_times": ["r²SCAN+rVV10 relaxations of the perfect sheet's unit in VASP, at eight lattice constants (3 atoms): 1,317 s on 8 vCPUs (AMD EPYC).", "r²SCAN+rVV10 relaxation in VASP, with any trials of other spin states, 5 runs (74 to 76 atoms): 7,431 to 26,845 s each on 32 vCPUs (AMD EPYC, Intel Xeon).", "r²SCAN+rVV10 relaxation in VASP, with any trials of other spin states (2 atoms): 1,289 s on 8 vCPUs (Intel Xeon).", "a search for resting places and paths, by the learned potential PET-MAD-S 1.6 (76 atoms): 666 s on 8 vCPUs (Intel Xeon).", "single points in VASP, with any trials of other spin states, by r²SCAN+rVV10, rev-vdW-DF2, RPBE+D3(0), 3 runs (74 to 76 atoms): 23,780 to 36,338 s each on 16 vCPUs (AMD EPYC, Intel Xeon).", "single points in VASP, with any trials of other spin states, by r²SCAN+rVV10, HSE06+D3(BJ), 3 runs (74 to 76 atoms): 21,181 to 31,167 s each on 32 vCPUs (AMD EPYC, Intel Xeon).", "the guest's vibrations by finite differences, in r²SCAN+rVV10, in VASP (2 atoms): 1,518 s on 8 vCPUs (AMD EPYC).", "single points in VASP, with any trials of other spin states, by r²SCAN+rVV10, rev-vdW-DF2, RPBE+D3(0) (2 atoms): 763 s on 8 vCPUs (Intel Xeon).", "single points in VASP, with any trials of other spin states, by r²SCAN+rVV10, HSE06+D3(BJ) (2 atoms): 434 s on 8 vCPUs (AMD EPYC).", "single points in VASP, with any trials of other spin states, by r²SCAN+rVV10 (2 atoms): 184 s on 8 vCPUs (Intel Xeon)."]}